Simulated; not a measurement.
{"formula": "TaIr", "space_group": "Pmma", "property": "surface energy and work function", "of": {"face": "(0 0 1)", "termination": "Ir, with 2 Ta at 0.64 Å beneath it as cut"}, "method": {"name": "r²SCAN on a slab", "program": "dft", "known_error": "In our r²SCAN tests, work functions were 0.2 eV too low on average and up to 0.7 (37 faces of 16 crystals), and five elements' mean surface energies within 21% of measurement; compounds' are untested."}, "notes": ["The surface stress is rough: in our test on one face of a metal, it went from 0.8 to 1.9 N/m with the mesh and the thickness.", "The cut breaks 30.4 Ta–Ir (2.76 to 2.80 Å), 10.1 Ir–Ir (2.91 Å) and 5.1 Ta–Ta (2.91 Å) bonds per nm², for the two new faces together.", "The slab is bare and stoichiometric. A learned potential (PET-OMat) chose its cut and starting positions, from which r²SCAN relaxed it. A reconstruction may have been missed, and no other thickness was tried.", "The values leave out spin–orbit coupling.", "The remaining notes are on the crystal's structure and ground state.", "A real form can lie above another if it is made at high pressure or temperature. DFT can also misrank two forms, as r²SCAN puts rutile above anatase, and hcp Co above bcc."], "structure": {"cell": {"a": 13.768, "b": 2.863, "c": 4.826}, "sites": [["Ta", "2e", 0.25, 0, 0.055], ["Ta", "4i", 0.0858, 0, 0.6756], ["Ir", "2f", 0.25, 0.5, 0.5439], ["Ir", "4j", 0.0819, 0.5, 0.1776]], "relaxed_in": "r²SCAN", "starting_structure": "a measured one from the Crystallography Open Database", "slab": {"atoms": 36, "thickness_A": 14.5, "surface_cell": {"a": 2.86, "b": 13.77, "gamma": 90.0}}}, "values": {"surface_energy_J_per_m2": 2.63, "work_function_eV": 4.69, "tensile_surface_stress_averaged_over_directions_N_per_m": 2.0, "outer_atoms_move_out_from_slab_middle_A": {"Ir": -0.3}}, "ground_state": {"method": "r²SCAN", "program": "dft", "energy_above_hull_meV_per_atom": 10, "magnetic_order": "none"}, "notes_on_the_results": {"notes": ["Another cut of this face gives 2.58 J/m².", "The remaining notes are on the crystal's structure and ground state.", "The crystal lies 10 meV per atom above another structure of this formula, one built by analogy in space group Cmcm."]}, "run_times": {"this_property": ["The learned potential PET-OMat, first guess at the structure, which DFT may not use (12 atoms): 13 s on 4 vCPUs (AMD EPYC).", "The learned potential PET-OMat, screening and relaxations of candidate slabs, 3 runs (at most 112 atoms): from 42 s (1 face) to 2.8 min (14 faces) on 16 vCPUs (AMD EPYC), summing to 4.3 min.", "r²SCAN relaxation in a fixed cell, 4 runs (cell with vacuum): from 45 s (12 atoms, 104 k-points, 8 steps) to 9.2 min (36 atoms, 39 k-points, 7 steps) on 16 vCPUs, summing to 26 min.", "r²SCAN single point, 7 runs: from 15 s (12 atoms, 1,140 k-points) to 1.8 min (36 atoms, 76 k-points, cell with vacuum) on 16 vCPUs, summing to 6.5 min.", "Together these used 9.9 vCPU-hours.", "These runs were for 4 cuts of its faces together."]}}